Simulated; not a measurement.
{"formula": "Ca3Fe3N5", "space_group": "P-1", "property": "band gap", "method": {"name": "HSE06, without phonons or spin–orbit coupling", "program": "dft", "known_error": "In our tests on 44 magnetic insulators of 3d metals, HSE06 missed the measured gap, mostly an edge of absorption, by 0.7 eV on average, and was usually too wide."}, "notes": ["Whether the gap is direct is judged in the zone of the magnetic cell, which is twice as large as the crystal's primitive cell and folds its bands.", "HSE06 can open a false gap in a magnetic chalcogenide, pnictide or intermetallic compound of V, Cr, Fe, Co or Ni that is really a metal, or make a real gap far too wide: in one of our tests three times the measured one.", "The remaining notes are on the crystal's structure and ground state.", "r²SCAN can choose the wrong magnetic order, or give one to a crystal that really has none."], "structure": {"cell": {"a": 5.647, "b": 6.917, "c": 8.356, "alpha": 107.87, "beta": 106.69, "gamma": 94.9}, "sites": [["Ca", "2i", 0.1556, 0.1637, 0.1985], ["Ca", "2i", 0.1719, 0.372, 0.8873], ["Ca", "2i", 0.3051, 0.9173, 0.6029], ["Fe", "2i", 0.1972, 0.4478, 0.5696], ["Fe", "2i", 0.3874, 0.6289, 0.291], ["Fe", "2i", 0.4073, 0.825, 0.975], ["N", "2i", 0.1099, 0.5681, 0.3793], ["N", "2i", 0.245, 0.7331, 0.1099], ["N", "2i", 0.2525, 0.027, 0.8899], ["N", "2i", 0.327, 0.1994, 0.5066], ["N", "2i", 0.4747, 0.6038, 0.7936]], "relaxed_in": "r²SCAN", "starting_structure": "a calculated one from the Materials Project"}, "values": {"band_gap_eV": 2.14, "gap_type": "indirect, but nearly direct", "least_direct_gap_eV": 2.16}, "ground_state": {"method": "r²SCAN", "program": "dft", "energy_above_hull_meV_per_atom": 0, "band_gap_eV": 0.82, "magnetic_order": "antiferromagnetic"}, "run_times": {"this_property": ["HSE06 single point with band energies (44 atoms, 16 k-points, bands at 7 k-points, spin-polarised): 1.8 min on 32 vCPUs (AMD EPYC)."]}}